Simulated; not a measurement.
{"formula": "Sb2Se3", "space_group": "C2/m", "property": "point defect", "of": {"defect": "interstitial Se"}, "method": {"name": "HSE06 supercell at one k-point, with the atoms held where r²SCAN+rVV10 left them after a search in PBEsol, and corrected for its size", "program": "VASP 6.6.1, with our DFT code for the band gap and the permittivities, and pydefect 0.10.1 for the correction", "known_error": "This sort of defect wasn't checked systematically, but donors' levels deeper than 0.1 eV were 0.3 eV from measured ones on average, and anion vacancies' 0.5 eV."}, "notes": ["Charges from +4 to −2 were calculated, in a supercell of 50 atoms whose images lie 9.9 Å apart. There, at one mean-value k-point, away from Γ, VASP relaxed 29 defect structures with PBEsol, and then, with r²SCAN+rVV10, the best at each charge that the defect held. A relaxation stops, often at its first step in the second functional, once it is predicted to gain under 4 meV more in the first or 8 meV in the second, and that gain is counted. One that runs out of steps may have up to 50 meV left. The size correction (after Kumagai and Oba) uses a static permittivity of 19 to 121 by axis.", "Only its likeliest places were calculated, so a lower one may have been missed. Only the nearest neighbours are listed, so longer bonds may be left out.", "The remaining notes are on the crystal's structure and ground state.", "Without spin–orbit coupling, a narrow gap in r²SCAN+rVV10 of a compound of Sb, Te, Hg or Tl can be too wide as well as too narrow."], "caution": "The crystal's structure or ground state is in some doubt; see the notes after the results.", "structure": {"cell": {"a": 14.096, "b": 4, "c": 9.913, "beta": 96.68}, "sites": [["Sb", "4i", 0.1142, 0, 0.4524], ["Sb", "4i", 0.3044, 0, 0.8632], ["Se", "4i", 0.1245, 0, 0.9616], ["Se", "4i", 0.2761, 0, 0.3452], ["Se", "4i", 0.4689, 0, 0.7088]], "relaxed_in": "r²SCAN+rVV10", "starting_structure": "a guess, made by putting other elements into another crystal's structure, and relaxing or resizing it with learned potentials"}, "values": {"host_band_gap_eV": 0.83, "stable_charges": [0], "transition_levels": []}, "ground_state": {"method": "r²SCAN+rVV10", "program": "our DFT code", "energy_above_hull_meV_per_atom": 16, "magnetic_order": "none"}, "notes_on_the_results": {"notes": ["VASP then ran HSE06 on two of the defect's structures and on the perfect cell, with the atoms held. Those are the states that were stable in r²SCAN or might become so, and the hybrid hasn't tested any other charge. The valence-band top is the perfect cell's highest level, moved by r²SCAN's step from its k-point to the true top, and the gap of 0.8 eV is HSE06's by our DFT code. These values leave out spin–orbit coupling, which narrows the ground state's gap by 0.07 eV.", "The defect is neutral at every Fermi level, with no level found in the gap. No positive state was found to be stable in the gap (though the crossing (+2/0) lies only 0.07 eV inside the valence band). No negative state was found to be stable in the gap.", "Counting from the valence-band top, the study from r²SCAN+rVV10's energies, in the same gap, has no level in the gap.", "At a charge of 0, it has 2 Se at 2.35 to 2.63 Å and 1 Sb at 2.76 Å, and one Se atom has moved 0.9 Å away from it.", "The remaining notes are on the crystal's structure and ground state.", "The crystal lies 16 meV per atom above another structure of this formula, a measured one (COD 1537807) in space group Pnma, whose strongest bonds, judged by their lengths, form chains."]}, "run_times": {"this_property": ["Our DFT code, r²SCAN single point, 2 runs (10 atoms): 9 s (40 k-points) and 14 s (144 k-points) on 4 vCPUs (AMD EPYC).", "Our DFT code, r²SCAN single point with band energies (10 atoms, 96 k-points, bands at 141 k-points): 16 s on 16 vCPUs (AMD EPYC).", "Our DFT code, r²SCAN single point with band energies, 4 runs (10 atoms): from 12 s (96 k-points, bands at 10 k-points) to 18 s (96 k-points, bands at 39 k-points) on 4 vCPUs (AMD EPYC), summing to 61 s.", "Our DFT code, HSE06 single point with band energies (10 atoms, 60 k-points, bands at 7 k-points): 3.3 min on 16 vCPUs (AMD EPYC).", "Our DFT code, r²SCAN DFPT Γ-point phonons, permittivity and Born charges with their ground state (10 atoms, 144 k-points, further k-points of its own for the field's response): 2.8 min on 16 vCPUs (AMD EPYC).", "pydefect, finite-size charge corrections, 29 runs: 2 to 4 s each on 4 vCPUs, summing to 71 s.", "Its runs, timed or not, include those on the perfect crystal, and the semilocal search for the defect's structures."]}}